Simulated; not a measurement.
{"formula": "CH3N5", "space_group": "P2_12_12_1", "property": "refractive index and optical absorption", "method": {"name": "r²SCAN+rVV10 by independent particles, moved to HSE06's gap, without excitons, local fields, phonons or spin–orbit coupling", "program": "dft", "known_error": "In our tests on three crystals of molecules or rare-gas atoms the refractive index was 6 to 9% too high, partly because their relaxed cells are denser than the measured ones."}, "notes": ["Local fields, which are strong in a molecule or a molecular ion, would lower the index most along its bonds, and can halve the birefringence.", "The onsets rest on HSE06's gap, which is too narrow in such crystals, and leave out excitons, which lower a real edge and so take back much of that error, or reverse it. In our two tests, that gap lay 0.3 and 0.4 eV above the measured edge of absorption.", "Coordinates of k are in the reciprocal axes of the conventional cell.", "The remaining notes are on the crystal's structure and ground state.", "In a crystal of molecules, the gap in r²SCAN+rVV10 was typically 35 to 45% narrower than by G₀W₀ in our tests."], "values": {"refractive_index_at_long_wavelengths": 1.73, "electronic_permittivity": 3.01, "refractive_index_at_589_nm": 1.76, "refractive_index_at_589_nm_by_polarisation": {"along a": 1.56, "along b": 1.86, "along c": 1.85}, "birefringence_at_long_wavelengths": 0.278, "birefringence_at_589_nm": 0.293, "abbe_number": 38, "onset_of_direct_absorption_at_1_per_μm_eV": 5.0, "onset_above_band_gap_eV": 0.07, "onset_of_direct_absorption_at_10_per_μm_eV": 5.46, "direct_absorption_at_589_nm_per_μm": 0, "efficiency_of_an_ideal_solar_cell_0.5_μm_thick_by_direct_absorption_percent": 0.0}, "structure": {"cell": {"a": 3.487, "b": 5.07, "c": 17.748}, "sites": [["C", "4a", 0.1067, 0.1084, 0.3973], ["H", "4a", 0.155, 0.5021, 0.0052], ["H", "4a", -0.0504, 0.7407, 0.4339], ["H", "4a", 0.19, 0.1241, 0.8044], ["N", "4a", -0.0247, 0.9343, 0.4473], ["N", "4a", 0.1412, 0.7173, 0.7958], ["N", "4a", 0.2224, 0.5328, 0.8424], ["N", "4a", 0.2463, 0.9459, 0.829], ["N", "4a", 0.1216, 0.3703, 0.4066]], "relaxed_in": "r²SCAN+rVV10", "starting_structure": "a measured one from the Crystallography Open Database"}, "ground_state": {"method": "r²SCAN+rVV10", "program": "dft", "energy_above_hull_meV_per_atom": 214, "magnetic_order": "none"}, "notes_on_the_results": {"notes": ["Every transition is moved up by 1.06 eV, which makes the least direct gap 5.00 eV, as in HSE06. The band gap in HSE06 is 4.94 eV, and without phonons nothing is absorbed between the two.", "The transition across r²SCAN+rVV10's least direct gap, at the zone-boundary point k = (0.5, 0, 0.5), is weak: its Kane energy 2|p|²/m is 0.45 eV, as a mean over polarisations (0.10 along a, 0.00 along b and 1.3 along c). Several states lie at each end, and the Kane energy is summed over those at one end. The first transition at that point whose mean Kane energy is 1 eV or more lies 2.02 eV higher.", "Some polarisation reaches 1 per μm at 5.00 eV, and at 5.09 eV all of them do, a spread of 0.09 eV. By axis, it is first reached at 5.02 eV along a, 5.09 eV along b and 5.00 eV along c.", "Up to 12 eV, the mean ε₂, smoothed by 0.1 eV, has peaks of 3.0 at 5.9 eV, 5.4 at 7.4 eV and 3.0 at 9.6 eV.", "The remaining notes are on the crystal's structure and ground state.", "Its volume ends 7% smaller than in the measured structure from which it began. The calculation leaves out thermal and zero-point expansion."]}, "run_times": {"this_property": ["HSE06 single point with band energies (36 atoms, 18 k-points, bands at 7 k-points): 21 s on 16 vCPUs (AMD EPYC).", "r²SCAN+rVV10 single point with independent-particle optics (36 atoms, 48 k-points, 12-point k-mesh for the optics, 145 bands, k·p interpolation between the k-points): 95 s on 4 vCPUs (Intel Xeon).", "r²SCAN+rVV10 single point with independent-particle optics (36 atoms, 48 k-points, 1 k-point for the optics, 53 empty bands): 42 s on 16 vCPUs (Intel Xeon).", "Together these used 23 vCPU-minutes."]}}